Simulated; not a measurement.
{"formula": "TbCoO3", "space_group": "Pnma", "property": "shifts of the vibrations at Γ with pressure", "method": {"name": "harmonic modes at Γ, from force constants by perturbation theory in r²SCAN+U, in cells with 2% less and more volume, with the shape and atoms relaxed", "program": "Our DFT code, with our own scripts for the modes and their slopes", "known_error": "In our tests on 14 insulators without moments, half of 62 measured slopes, all under 10 cm⁻¹ per GPa, were met within 0.4, and nine in ten within 1.1."}, "notes": ["A Grüneisen parameter is −d ln ν/d ln V, and a slope is that times the frequency over the bulk modulus, both at zero pressure and 0 K.", "In our tests, two codes' Grüneisen parameters differed by up to 0.15 for lines above 170 cm⁻¹, and mostly by up to 0.4 for those from 90 to 150, and none under 90 was compared. For a line near 90 cm⁻¹ that pressure softens fast, they were −5.9 and −4.4.", "Polar modes are taken at their transverse frequencies.", "Our tests of these vibrations against measurement had no crystal with a partly filled 4f shell in the core.", "The remaining notes are on the crystal's structure and ground state.", "Tb is calculated as trivalent, with its 4f electrons held in the core, so their moment and levels are left out. Its PAW file is pslibrary's, regenerated with an added f projector that was set by agreement with VASP.", "Tb's filled 4f level can really lie above the anions' bands, and narrow the gap greatly.", "In a compound of low-spin Fe, Co or Ni without moments, the gap in r²SCAN+U can be too wide as well as too narrow."], "caution": "The crystal's structure or ground state is in some doubt; see the notes after the results.", "structure": {"cell": {"a": 5.398, "b": 7.393, "c": 5.161}, "sites": [["Tb", "4c", 0.0655, 0.25, 0.4832], ["Co", "4a", 0, 0, 0], ["O", "4c", 0.4773, 0.25, 0.5923], ["O", "8d", 0.202, 0.5472, 0.6979]], "relaxed_in": "r²SCAN+U (U = 2.3 eV on Co)", "starting_structure": "a measured one from the Crystallography Open Database"}, "values": {"highest_mode_slope_cm-1_per_GPa": 5.6, "highest_mode_gruneisen_parameter": 1.8, "least_gruneisen_parameter_of_modes_from_50_cm-1": 0.2, "modes": [{"frequency_cm-1": 101, "symmetry": "Au", "allowed_in": "neither Raman nor infrared", "gruneisen_parameter": 2.1, "slope_cm-1_per_GPa": 1.0, "kinetic_energy_and_motion": "Tb 89%"}, {"frequency_cm-1": 110, "symmetry": "Ag", "allowed_in": "Raman", "gruneisen_parameter": 0.4, "slope_cm-1_per_GPa": 0.2, "kinetic_energy_and_motion": "Tb 95%"}, {"frequency_cm-1": 111, "symmetry": "B2g", "allowed_in": "Raman", "gruneisen_parameter": 1.2, "slope_cm-1_per_GPa": 0.6, "kinetic_energy_and_motion": "Tb 97%"}, {"frequency_cm-1": 133, "symmetry": "B3u", "allowed_in": "infrared", "gruneisen_parameter": 1.4, "slope_cm-1_per_GPa": 0.8, "kinetic_energy_and_motion": "Tb 86%"}, {"frequency_cm-1": 144, "symmetry": "B1u", "allowed_in": "infrared", "gruneisen_parameter": 1.1, "slope_cm-1_per_GPa": 0.7, "kinetic_energy_and_motion": "Tb 86%"}, {"frequency_cm-1": 149, "symmetry": "B3g", "allowed_in": "Raman", "gruneisen_parameter": 1.8, "slope_cm-1_per_GPa": 1.2, "kinetic_energy_and_motion": "Tb 99%"}, {"frequency_cm-1": 151, "symmetry": "Ag", "allowed_in": "Raman", "gruneisen_parameter": 1.6, "slope_cm-1_per_GPa": 1.1, "kinetic_energy_and_motion": "Tb 95%"}, {"frequency_cm-1": 171, "symmetry": "B2g", "allowed_in": "Raman", "gruneisen_parameter": 0.98, "slope_cm-1_per_GPa": 0.8, "kinetic_energy_and_motion": "Tb 99%"}, {"frequency_cm-1": 175, "symmetry": "B1g", "allowed_in": "Raman", "gruneisen_parameter": 1.73, "slope_cm-1_per_GPa": 1.4, "kinetic_energy_and_motion": "Tb 91%"}, {"frequency_cm-1": 190, "symmetry": "B1u", "allowed_in": "infrared", "gruneisen_parameter": 1.71, "slope_cm-1_per_GPa": 1.5, "kinetic_energy_and_motion": "Tb 38%, Co 38%, O 24%"}, {"frequency_cm-1": 195, "symmetry": "B2u", "allowed_in": "infrared", "gruneisen_parameter": 1.98, "slope_cm-1_per_GPa": 1.8, "kinetic_energy_and_motion": "Tb 39%, Co 36%, O 25%"}, {"frequency_cm-1": 200, "symmetry": "Au", "allowed_in": "neither Raman nor infrared", "gruneisen_parameter": 1.14, "slope_cm-1_per_GPa": 1.0, "kinetic_energy_and_motion": "Co 57%, O 34%"}, {"frequency_cm-1": 210, "symmetry": "B3u", "allowed_in": "infrared", "gruneisen_parameter": 1.17, "slope_cm-1_per_GPa": 1.1, "kinetic_energy_and_motion": "Co 47%, Tb 39%"}, {"frequency_cm-1": 217, "symmetry": "B2u", "allowed_in": "infrared", "gruneisen_parameter": 1.04, "slope_cm-1_per_GPa": 1.0, "kinetic_energy_and_motion": "Co 67%, O 33%"}, {"frequency_cm-1": 260, "symmetry": "Au", "allowed_in": "neither Raman nor infrared", "gruneisen_parameter": 0.81, "slope_cm-1_per_GPa": 1.0, "kinetic_energy_and_motion": "Co 81%, O 19%"}, {"frequency_cm-1": 274, "symmetry": "B1g", "allowed_in": "Raman", "gruneisen_parameter": 1.23, "slope_cm-1_per_GPa": 1.5, "kinetic_energy_and_motion": "O 97%"}, {"frequency_cm-1": 285, "symmetry": "Ag", "allowed_in": "Raman", "gruneisen_parameter": 1.18, "slope_cm-1_per_GPa": 1.5, "kinetic_energy_and_motion": "O 95%"}, {"frequency_cm-1": 290, "symmetry": "B3u", "allowed_in": "infrared", "gruneisen_parameter": 1.81, "slope_cm-1_per_GPa": 2.4, "kinetic_energy_and_motion": "Co 73%, O 26%"}, {"frequency_cm-1": 317, "symmetry": "B1u", "allowed_in": "infrared", "gruneisen_parameter": 1.94, "slope_cm-1_per_GPa": 2.8, "kinetic_energy_and_motion": "Co 78%"}, {"frequency_cm-1": 317, "symmetry": "B2g", "allowed_in": "Raman", "gruneisen_parameter": 0.38, "slope_cm-1_per_GPa": 0.5, "kinetic_energy_and_motion": "O 99%"}, {"frequency_cm-1": 318, "symmetry": "Au", "allowed_in": "neither Raman nor infrared", "gruneisen_parameter": 1.23, "slope_cm-1_per_GPa": 1.8, "kinetic_energy_and_motion": "O 85%"}, {"frequency_cm-1": 324, "symmetry": "B3u", "allowed_in": "infrared", "gruneisen_parameter": 1.6, "slope_cm-1_per_GPa": 2.4, "kinetic_energy_and_motion": "Co 58%, O 31%"}, {"frequency_cm-1": 338, "symmetry": "B1u", "allowed_in": "infrared", "gruneisen_parameter": 1.04, "slope_cm-1_per_GPa": 1.6, "kinetic_energy_and_motion": "O 88%"}, {"frequency_cm-1": 342, "symmetry": "B3g", "allowed_in": "Raman", "gruneisen_parameter": 1.26, "slope_cm-1_per_GPa": 2.0, "kinetic_energy_and_motion": "O 99%"}, {"frequency_cm-1": 348, "symmetry": "Ag", "allowed_in": "Raman", "gruneisen_parameter": 0.2, "slope_cm-1_per_GPa": 0.3, "kinetic_energy_and_motion": "O 99%"}, {"frequency_cm-1": 350, "symmetry": "B2u", "allowed_in": "infrared", "gruneisen_parameter": 1.42, "slope_cm-1_per_GPa": 2.3, "kinetic_energy_and_motion": "Co 73%, O 27%"}, {"frequency_cm-1": 356, "symmetry": "B2u", "allowed_in": "infrared", "gruneisen_parameter": 1.09, "slope_cm-1_per_GPa": 1.8, "kinetic_energy_and_motion": "Co 55%, O 45%"}, {"frequency_cm-1": 362, "symmetry": "Au", "allowed_in": "neither Raman nor infrared", "gruneisen_parameter": 1.47, "slope_cm-1_per_GPa": 2.4, "kinetic_energy_and_motion": "Co 93%"}, {"frequency_cm-1": 371, "symmetry": "B1u", "allowed_in": "infrared", "gruneisen_parameter": 1.16, "slope_cm-1_per_GPa": 1.9, "kinetic_energy_and_motion": "Co 75%, O 20%"}, {"frequency_cm-1": 375, "symmetry": "B3u", "allowed_in": "infrared", "gruneisen_parameter": 0.72, "slope_cm-1_per_GPa": 1.2, "kinetic_energy_and_motion": "O 82%, Co 16%"}, {"frequency_cm-1": 417, "symmetry": "B2g", "allowed_in": "Raman", "gruneisen_parameter": 1.01, "slope_cm-1_per_GPa": 1.9, "kinetic_energy_and_motion": "O 98%"}, {"frequency_cm-1": 419, "symmetry": "Ag", "allowed_in": "Raman", "gruneisen_parameter": 0.98, "slope_cm-1_per_GPa": 1.9, "kinetic_energy_and_motion": "O 97%"}, {"frequency_cm-1": 422, "symmetry": "B3u", "allowed_in": "infrared", "gruneisen_parameter": 0.77, "slope_cm-1_per_GPa": 1.5, "kinetic_energy_and_motion": "O 70%, Co 29%"}, {"frequency_cm-1": 433, "symmetry": "B1g", "allowed_in": "Raman", "gruneisen_parameter": 1.46, "slope_cm-1_per_GPa": 2.9, "kinetic_energy_and_motion": "O 95%"}, {"frequency_cm-1": 448, "symmetry": "B1u", "allowed_in": "infrared", "gruneisen_parameter": 0.56, "slope_cm-1_per_GPa": 1.1, "kinetic_energy_and_motion": "O 70%, Co 30%"}, {"frequency_cm-1": 501, "symmetry": "Au", "allowed_in": "neither Raman nor infrared", "gruneisen_parameter": 1.4, "slope_cm-1_per_GPa": 3.2, "kinetic_energy_and_motion": "O 80%, Co 19%"}, {"frequency_cm-1": 507, "symmetry": "B2g", "allowed_in": "Raman", "gruneisen_parameter": 0.83, "slope_cm-1_per_GPa": 1.9, "kinetic_energy_and_motion": "O 99%"}, {"frequency_cm-1": 516, "symmetry": "B3g", "allowed_in": "Raman", "gruneisen_parameter": 1.18, "slope_cm-1_per_GPa": 2.8, "kinetic_energy_and_motion": "O 100%"}, {"frequency_cm-1": 518, "symmetry": "Ag", "allowed_in": "Raman", "gruneisen_parameter": 1.17, "slope_cm-1_per_GPa": 2.8, "kinetic_energy_and_motion": "O 100%"}, {"frequency_cm-1": 520, "symmetry": "B3u", "allowed_in": "infrared", "gruneisen_parameter": 1.81, "slope_cm-1_per_GPa": 4.3, "kinetic_energy_and_motion": "O 86%; stretches Co–O"}, {"frequency_cm-1": 529, "symmetry": "B2u", "allowed_in": "infrared", "gruneisen_parameter": 1.14, "slope_cm-1_per_GPa": 2.7, "kinetic_energy_and_motion": "O 86%"}, {"frequency_cm-1": 529, "symmetry": "B1u", "allowed_in": "infrared", "gruneisen_parameter": 1.63, "slope_cm-1_per_GPa": 3.9, "kinetic_energy_and_motion": "O 67%, Co 32%; stretches Co–O"}, {"frequency_cm-1": 534, "symmetry": "B1u", "allowed_in": "infrared", "gruneisen_parameter": 1.14, "slope_cm-1_per_GPa": 2.8, "kinetic_energy_and_motion": "O 98%"}, {"frequency_cm-1": 537, "symmetry": "B2u", "allowed_in": "infrared", "gruneisen_parameter": 2.87, "slope_cm-1_per_GPa": 7.0, "kinetic_energy_and_motion": "O 82%, Co 18%; stretches Co–O"}, {"frequency_cm-1": 548, "symmetry": "Au", "allowed_in": "neither Raman nor infrared", "gruneisen_parameter": 2.64, "slope_cm-1_per_GPa": 6.6, "kinetic_energy_and_motion": "O 88%; stretches Co–O"}, {"frequency_cm-1": 555, "symmetry": "B3u", "allowed_in": "infrared", "gruneisen_parameter": 1.8, "slope_cm-1_per_GPa": 4.5, "kinetic_energy_and_motion": "O 87%; stretches Co–O"}, {"frequency_cm-1": 560, "symmetry": "B2g", "allowed_in": "Raman", "gruneisen_parameter": 0.99, "slope_cm-1_per_GPa": 2.5, "kinetic_energy_and_motion": "O 100%"}, {"frequency_cm-1": 575, "symmetry": "B1u", "allowed_in": "infrared", "gruneisen_parameter": 1.74, "slope_cm-1_per_GPa": 4.6, "kinetic_energy_and_motion": "O 98%; stretches Co–O"}, {"frequency_cm-1": 579, "symmetry": "B1g", "allowed_in": "Raman", "gruneisen_parameter": 2.29, "slope_cm-1_per_GPa": 6.0, "kinetic_energy_and_motion": "O 100%; stretches Co–O"}, {"frequency_cm-1": 584, "symmetry": "Ag", "allowed_in": "Raman", "gruneisen_parameter": 2.17, "slope_cm-1_per_GPa": 5.8, "kinetic_energy_and_motion": "O 100%; stretches Co–O"}, {"frequency_cm-1": 584, "symmetry": "B2u", "allowed_in": "infrared", "gruneisen_parameter": 2.4, "slope_cm-1_per_GPa": 6.4, "kinetic_energy_and_motion": "O 85%, Co 15%; stretches Co–O"}, {"frequency_cm-1": 585, "symmetry": "Au", "allowed_in": "neither Raman nor infrared", "gruneisen_parameter": 2.4, "slope_cm-1_per_GPa": 6.4, "kinetic_energy_and_motion": "O 82%, Co 18%; stretches Co–O"}, {"frequency_cm-1": 590, "symmetry": "B3u", "allowed_in": "infrared", "gruneisen_parameter": 1.09, "slope_cm-1_per_GPa": 2.9, "kinetic_energy_and_motion": "O 80%, Co 19%"}, {"frequency_cm-1": 595, "symmetry": "B3g", "allowed_in": "Raman", "gruneisen_parameter": 2.19, "slope_cm-1_per_GPa": 5.9, "kinetic_energy_and_motion": "O 100%; stretches Co–O"}, {"frequency_cm-1": 659, "symmetry": "B2g", "allowed_in": "Raman", "gruneisen_parameter": 1.83, "slope_cm-1_per_GPa": 5.5, "kinetic_energy_and_motion": "O 100%; stretches Co–O"}, {"frequency_cm-1": 671, "symmetry": "B1g", "allowed_in": "Raman", "gruneisen_parameter": 1.79, "slope_cm-1_per_GPa": 5.5, "kinetic_energy_and_motion": "O 99%; stretches Co–O"}, {"frequency_cm-1": 686, "symmetry": "B3g", "allowed_in": "Raman", "gruneisen_parameter": 1.8, "slope_cm-1_per_GPa": 5.6, "kinetic_energy_and_motion": "O 100%; stretches Co–O"}], "bulk_modulus_GPa": 220, "percent_change_of_axes_for_1_percent_of_volume": {"a": 0.4, "b": 0.29, "c": 0.31}}, "ground_state": {"method": "r²SCAN+U", "program": "our DFT code", "energy_above_hull_meV_per_atom": 0, "magnetic_order_without_4f_moments": "none"}, "notes_on_the_results": {"notes": ["A separate calculation of its harmonic spectrum, by frozen waves, found no imaginary mode at its own wavevectors.", "The remaining notes are on the crystal's structure and ground state.", "Learned potentials relaxed some other structures of this formula and put them higher, and DFT didn't calculate them, so one may still be lower."]}, "run_times": {"this_property": ["Our DFT code, r²SCAN+U relaxation in a fixed cell, 8 runs (20 atoms, 200 k-points): from 16 s (3 steps) to 35 s (4 steps) on 16 vCPUs (AMD EPYC), summing to 3.2 min.", "Our DFT code, r²SCAN+U DFPT Γ-point phonons with their ground state, 3 runs (20 atoms, 72 k-points): 9.1 to 12 min each on 16 vCPUs, summing to 30 min.", "Together these used 8.9 vCPU-hours."]}}